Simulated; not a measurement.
{"formula": "AcPdSi3", "space_group": "I4mm", "property": "electric field gradients and quadrupole couplings", "method": {"name": "r²SCAN", "program": "our DFT code", "known_error": "In our tests on 74 crystals, 83 quadrupole couplings of various elements lay typically 10% from the measured ones, and within 25% four times in five, though small ones can be far off."}, "notes": ["The gradients are for atoms at rest. Vzz is the tensor's principal value of largest size. A coupling is the size of eQVzz/h, for the isotope's tabulated quadrupole moment Q (Stone, IAEA, INDC(NDS)-0833, 2021). A site's number counts its element's sites in the structure's order.", "The gradient at Pd is what is left of large parts that cancel. In our repeats of gradients over 0.3 × 10²¹ V/m² that passed our other checks, our DFT code's and VASP's sizes differed by over a quarter at 3 of 36 sites of Pd and 12 of 55 of Pt.", "We haven't compared a gradient at Ac with measurement, so the known error doesn't cover it.", "The values leave out spin–orbit coupling."], "caution": "Some of these results are doubtful; see the notes after them.", "structure": {"cell": {"a": 4.433, "c": 9.834}, "sites": [["Ac", "2a", 0, 0, 0], ["Pd", "2a", 0, 0, 0.3542], ["Si", "2a", 0, 0, 0.6121], ["Si", "4b", 0, 0.5, 0.2435]], "relaxed_in": "r²SCAN", "starting_structure": "a calculated one from the Alexandria database"}, "values": {"sites": {"Ac": {"Vzz_1e21_V_per_m2": 6.41, "asymmetry": 0.0}, "Pd": {"Vzz_1e21_V_per_m2": -0.63, "asymmetry": 0.0, "Vzz_axis": "along c (towards a neighbouring Si)", "isotope": "105Pd", "quadrupole_coupling_size_MHz": 10.1, "highest_NQR_line_MHz": 3.04}, "Si1": {"Vzz_1e21_V_per_m2": -1.81, "asymmetry": 0.0}, "Si2": {"Vzz_1e21_V_per_m2": 3.49, "asymmetry": 0.81}}}, "ground_state": {"method": "r²SCAN", "program": "our DFT code", "energy_above_hull_meV_per_atom": 0, "magnetic_order": "none"}, "notes_on_the_results": {"notes": ["At Pd, a coarser mesh of k-points changes the gradient by 9%.", "By Löwdin's projections, Pd's d orbitals hold 9.19 electrons, and dxy + dx²−y² − (dxz + dyz)/2 − dz² is −0.04, with z along the axis of Vzz. These counts move charge from anions to cations, so they compare only between sites with like neighbours, and to about 0.03 electron. A positive imbalance makes Vzz more positive, but uneven p orbitals, which aren't counted, often outweigh it.", "At Ac, Si1 and Si2, a coarser mesh of k-points may change the gradient by up to a quarter, or by 0.04 × 10²¹ V/m² where it is small.", "Where the asymmetry is near 1, Vzz's sign and axis say little."]}, "run_times": {"this_property": ["Our DFT code, r²SCAN single point with electric field gradients, 2 runs (5 atoms): 42 s (2,025 k-points) and 64 s (4,500 k-points) on 4 vCPUs (Intel Xeon).", "Our DFT code, r²SCAN single point (5 atoms, 972 k-points): 25 s on 4 vCPUs (Intel Xeon).", "Together these used 8.7 vCPU-minutes."]}}